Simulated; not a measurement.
{"formula": "C4H6ClLiO6", "space_group": "P-1", "property": "Seebeck coefficient against doping and temperature", "of": {"carriers": "holes"}, "method": {"name": "Boltzmann equation at a constant relaxation time, on r²SCAN's bands with spin–orbit coupling and without rVV10", "program": "The DFT code and BoltzTraP2 26.3.1", "known_error": "In our only tests with gaps over 1 eV in r²SCAN, on three oxides and TiCoSb, whose gaps reach 2.2 eV, it fell short of all 14 measured coefficients, typically by a third. Our checks add no k-points between the lines that a note describes, so a value can occasionally be off by several times what they show, above all where many bands cross near an edge, as in a supercell."}, "notes": ["Each mass is that of one parabolic band with as many holes and the same conductivity or Seebeck coefficient.", "The values without an axis are for grains of all orientations side by side. In so low a symmetry the axes are the conductivity's principal ones, which are found anew at each doping and temperature.", "While one sign of carrier conducts, the coefficient depends on how the relaxation time changes with energy, and not on its length. The second set of values has scattering in proportion to the density of states, which in doped crystals missed measurements by more, nearly always falling short, and sometimes had the wrong sign.", "Doping only moves the Fermi level in the static crystal's bands, which is crude at 10²¹ per cm³. Phonon drag and polarons are left out, and whether the crystal can be so doped or so heated isn't calculated.", "The remaining notes are on the crystal's structure and ground state.", "The gap in r²SCAN+rVV10 is typically 20 to 30% too narrow, by our tests."], "caution": "Some of these results are doubtful; see the notes after them.", "structure": {"cell": {"a": 4.95, "b": 7.868, "c": 9.58, "alpha": 88.69, "beta": 81.65, "gamma": 73.31}, "sites": [["Li", "2i", 0.0702, 0.1236, 0.4063], ["H", "2i", -0.0015, 0.2229, 0.0316], ["H", "2i", 0.0212, 0.4683, 0.8745], ["H", "2i", 0.1891, 0.3955, 0.6252], ["H", "2i", 0.3311, 0.0861, 0.9445], ["H", "2i", 0.3895, 0.3788, 0.8855], ["H", "2i", 0.4621, 0.209, 0.6644], ["C", "2i", 0.0572, 0.171, 0.706], ["C", "2i", 0.1394, 0.1927, 0.9319], ["C", "2i", 0.2039, 0.3504, 0.8544], ["C", "2i", 0.2441, 0.2903, 0.7007], ["O", "2i", 0.0108, 0.8781, 0.1643], ["O", "2i", 0.0303, 0.8844, 0.3926], ["O", "2i", 0.1848, 0.7171, 0.7022], ["O", "2i", 0.3371, 0.4606, 0.3497], ["O", "2i", 0.4485, 0.1468, 0.3584], ["O", "2i", 0.4919, 0.2879, 0.1383], ["Cl", "2i", 0.4806, 0.7026, 0.7151]], "relaxed_in": "r²SCAN+rVV10", "starting_structure": "a measured one from the Crystallography Open Database"}, "values": {"net_doping_per_cm3": [1e+18, 1e+19, 1e+20, 1e+21], "seebeck_coefficient_microvolt_per_K": {"300 K": [824, 626, 427, 226], "600 K": [852, 654, 455, 254], "900 K": [868, 670, 471, 271]}, "seebeck_coefficient_with_scattering_by_density_of_states_microvolt_per_K": {"300 K": [837, 638, 440, 239], "600 K": [859, 661, 462, 261], "900 K": [879, 680, 482, 282]}, "seebeck_coefficient_by_axis_microvolt_per_K": {"best conducting": {"300 K": [830, 631, 433, 232], "600 K": [853, 655, 456, 255], "900 K": [867, 668, 470, 269]}, "second": {"300 K": [812, 614, 415, 213], "600 K": [850, 652, 453, 254], "900 K": [873, 675, 476, 277]}, "third": {"300 K": [827, 629, 430, 228], "600 K": [851, 653, 454, 252], "900 K": [865, 666, 468, 266]}}, "conductivity_over_relaxation_time_1e18_per_ohm_m_s": {"300 K": [0.00082, 0.0082, 0.081, 0.77], "600 K": [0.00052, 0.0052, 0.052, 0.49], "900 K": [0.00037, 0.0037, 0.037, 0.36]}, "conductivity_over_relaxation_time_by_axis_1e18_per_ohm_m_s": {"best conducting": {"300 K": [0.0013, 0.013, 0.13, 1.2], "600 K": [0.00083, 0.0083, 0.082, 0.79], "900 K": [0.00059, 0.0059, 0.059, 0.57]}, "second": {"300 K": [0.00074, 0.0074, 0.074, 0.69], "600 K": [0.00044, 0.0044, 0.044, 0.42], "900 K": [0.00032, 0.0032, 0.032, 0.31]}, "third": {"300 K": [0.00045, 0.0045, 0.044, 0.42], "600 K": [0.00029, 0.0029, 0.029, 0.27], "900 K": [0.00021, 0.0021, 0.02, 0.2]}}, "fermi_level_below_the_valence_band_top_eV": {"300 K": [-0.21, -0.15, -0.09, -0.03], "600 K": [-0.46, -0.34, -0.22, -0.09], "900 K": [-0.71, -0.53, -0.35, -0.17]}, "conductivity_mass_in_electron_masses": {"300 K": [35, 35, 35, 36], "600 K": [54, 54, 55, 57], "900 K": [75, 75, 76, 79]}, "seebeck_mass_in_electron_masses": {"300 K": [13, 13, 13, 12], "600 K": [8.0, 8.0, 8.0, 7.6], "900 K": [6.1, 6.1, 6.0, 5.8]}, "highest_power_factor_over_relaxation_time_1e10_W_per_m_K2_s": {"300 K": 3.9, "600 K": 3.2, "900 K": 2.6}, "doping_at_that_power_factor_per_cm3": {"300 K": 1e+21, "600 K": 1e+21, "900 K": 1e+21}, "seebeck_coefficient_at_that_power_factor_microvolt_per_K": {"300 K": 226, "600 K": 254, "900 K": 271}, "gap_of_these_bands_eV": 5.72}, "ground_state": {"method": "r²SCAN+rVV10", "program": "dft", "energy_above_hull_meV_per_atom": 595, "magnetic_order": "none"}, "notes_on_the_results": {"notes": ["The holes are so heavy that they may hop rather than move in bands, which the calculation assumes.", "The bands have a gap of 5.72 eV, against a gap of 5.72 eV without spin–orbit coupling.", "Within 0.3 eV of their top, the valence bands have maxima at the zone-boundary point k = (0.5, 0, 0.5) (one valley), at the zone-boundary point k = (0.5, 0.5, 0) (one valley, 0.02 eV lower), at the zone-boundary point k = (0.5, 0.5, 0) (one valley, 0.06 eV lower), at the zone-boundary point k = (0.5, 0.5, 0) (one valley, 0.12 eV lower) and further off at other points. Here k is in the reciprocal axes of the conventional cell. Valleys with a barrier of under 15 meV between them count as one. Where two bands cross, the interpolation can make the crossing look like a valley.", "The sums count the calculated bands' states within 1.2 eV of the band edges, with BoltzTraP2's limit on the Fermi function's argument (fd._FD_XMAX) set to 60. For the second set, our script finds the mean squared velocity at each energy in bins of 0.005 meV, on up to eight randomly shifted k-meshes.", "BoltzTraP2 interpolated the bands from 724 k-points that symmetry leaves distinct, and misses further points near the edges by about 1 meV. The crystal's lattice planes lie up to 9.5 Å apart, so each k-point near a band edge was put on a line of 16 across the zone, at right angles to those planes. As a check, the sums were repeated with lines of half as many, and with a Fourier series that is smoother from one line to the next, each time with other random shifts. That changes the given tables of Seebeck coefficients and conductivities by 1% or less, with a coefficient's size taken as at least 86 μV/K and at most 500.", "The highest power factor is sought among the dopings of 10¹⁷ to 10²¹ per cm³ that give the coefficient the carriers' own sign, and leave the Fermi level within 0.5 eV of the gap. At 300, 600 and 900 K it is still rising at one of those limits."]}, "run_times": {"this_property": ["r²SCAN single point, 2 runs (36 atoms): 8 s (30 k-points) and 14 s (112 k-points) on 16 vCPUs (AMD EPYC).", "r²SCAN single point with band energies, 2 runs (36 atoms, 30 k-points): 14 s (bands at 69 k-points) and 17 s (bands at 116 k-points) on 16 vCPUs (AMD EPYC).", "r²SCAN+SOC single point with band energies, 2 runs (36 atoms, 30 k-points): 67 s (bands at 58 k-points) and 1.9 min (bands at 108 k-points) on 16 vCPUs (Intel Xeon).", "r²SCAN+SOC single point with band energies, 3 runs (36 atoms, 30 k-points, bands at 200 k-points): 80 s to 5.8 min each on 16 vCPUs (Intel Xeon), summing to 8.9 min.", "BoltzTraP2, band interpolation and Boltzmann transport, 3 runs (36 atoms, 13 bands): from 21 s (364 irreducible k-points) to 34 s (724 irreducible k-points) on 4 vCPUs (Intel Xeon), summing to 84 s.", "BoltzTraP2, band interpolation and search for valleys (36 atoms, 13 bands, 130 irreducible k-points): 2 s on 4 vCPUs (Intel Xeon).", "Together these used 3.5 vCPU-hours."]}}